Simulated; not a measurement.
{"formula": "Ba4TeSe3", "space_group": "Pmmm", "property": "infrared spectrum", "method": {"name": "r²SCAN+rVV10, from the harmonic vibrations at Γ and the Born charges, with the response to a field in r²SCAN", "program": "dft", "known_error": "In our tests of r²SCAN on 200 measured infrared and Raman lines of 41 crystals, half of the frequencies were within 1.6% and nine in ten within 7%, soft ones worst, but no intensity was compared with a measurement."}, "notes": ["By symmetry, the optical modes are 2Ag + 2B2g + 2B3g, seen in Raman spectra alone; and 5B1u + 5B2u + 5B3u, seen in infrared spectra alone.", "Only a few kinds of bond are examined in naming a mode's motion, so it may also stretch others.", "The lines are at their harmonic, transverse frequencies. Stability away from Γ wasn't calculated. Intensities are areas, averaged over directions and for a mole of the formula as it's written. A relative one has the largest as 100, and is null where symmetry forbids the line. Brackets give the direction of the field that is absorbed. Only the main shares of the kinetic energy are given.", "The values leave out spin–orbit coupling.", "The remaining notes are on the crystal's structure and ground state.", "The gap in r²SCAN+rVV10 is typically 20 to 30% too narrow, by our tests.", "With spin–orbit coupling a gap in r²SCAN+rVV10 is usually too narrow, so it needn't be nearer the real one than the gap without."], "values": {"infrared_active_lines": 15, "strongest_line_cm-1": 98, "its_intensity_km_per_mol": 354, "total_intensity_km_per_mol": 1419, "highest_polar_longitudinal_frequency_cm-1": 169, "lines": [{"frequency_cm-1": 48, "symmetry": "B3u (∥ a)", "relative_intensity": 1, "raman_active": false, "kinetic_energy": "Ba 63%, Te 19%, Se 18%"}, {"frequency_cm-1": 50, "symmetry": "B1u (∥ c)", "relative_intensity": 0, "raman_active": false, "kinetic_energy": "Ba 60%, Se 22%, Te 18%"}, {"frequency_cm-1": 54, "symmetry": "B2u (∥ b)", "relative_intensity": 0, "raman_active": false, "kinetic_energy": "Ba 56%, Te 33%"}, {"frequency_cm-1": 57, "symmetry": "B3g", "relative_intensity": null, "raman_active": true, "kinetic_energy": "Ba 75%, Se 25%"}, {"frequency_cm-1": 66, "symmetry": "B3u (∥ a)", "relative_intensity": 1, "raman_active": false, "kinetic_energy": "Ba 94%"}, {"frequency_cm-1": 81, "symmetry": "B2g", "relative_intensity": null, "raman_active": true, "kinetic_energy": "Ba 94%"}, {"frequency_cm-1": 83, "symmetry": "B2u (∥ b)", "relative_intensity": 10, "raman_active": false, "kinetic_energy": "Ba 75%, Se 19%"}, {"frequency_cm-1": 96, "symmetry": "B3u (∥ a)", "relative_intensity": 25, "raman_active": false, "kinetic_energy": "Te 58%, Se 24%, Ba 18%", "motion": "stretches Ba–Te"}, {"frequency_cm-1": 96, "symmetry": "B1u (∥ c)", "relative_intensity": 31, "raman_active": false, "kinetic_energy": "Ba 65%, Se 31%", "motion": "stretches Ba–Se"}, {"frequency_cm-1": 98, "symmetry": "B2u (∥ b)", "relative_intensity": 100, "raman_active": false, "kinetic_energy": "Se 67%, Ba 32%", "motion": "stretches Ba–Se"}, {"frequency_cm-1": 99, "symmetry": "B2g", "relative_intensity": null, "raman_active": true, "kinetic_energy": "Se 94%", "motion": "stretches Ba–Se"}, {"frequency_cm-1": 102, "symmetry": "B3u (∥ a)", "relative_intensity": 58, "raman_active": false, "kinetic_energy": "Se 60%, Ba 35%", "motion": "stretches Ba–Se"}, {"frequency_cm-1": 102, "symmetry": "B3g", "relative_intensity": null, "raman_active": true, "kinetic_energy": "Se 75%, Ba 25%", "motion": "stretches Ba–Se"}, {"frequency_cm-1": 103, "symmetry": "B1u (∥ c)", "relative_intensity": 60, "raman_active": false, "kinetic_energy": "Ba 43%, Se 42%", "motion": "stretches Ba–Se"}, {"frequency_cm-1": 106, "symmetry": "Ag", "relative_intensity": null, "raman_active": true, "kinetic_energy": "Ba 64%, Se 36%"}, {"frequency_cm-1": 107, "symmetry": "B2u (∥ b)", "relative_intensity": 0, "raman_active": false, "kinetic_energy": "Se 77%, Ba 23%", "motion": "stretches Ba–Se"}, {"frequency_cm-1": 114, "symmetry": "B1u (∥ c)", "relative_intensity": 16, "raman_active": false, "kinetic_energy": "Ba 50%, Te 44%", "motion": "stretches Ba–Te"}, {"frequency_cm-1": 123, "symmetry": "B3u (∥ a)", "relative_intensity": 49, "raman_active": false, "kinetic_energy": "Se 67%, Ba 30%", "motion": "stretches Ba–Se"}, {"frequency_cm-1": 131, "symmetry": "B1u (∥ c)", "relative_intensity": 27, "raman_active": false, "kinetic_energy": "Se 73%, Ba 21%", "motion": "stretches Ba–Se"}, {"frequency_cm-1": 136, "symmetry": "Ag", "relative_intensity": null, "raman_active": true, "kinetic_energy": "Se 64%, Ba 36%"}, {"frequency_cm-1": 136, "symmetry": "B2u (∥ b)", "relative_intensity": 21, "raman_active": false, "kinetic_energy": "Ba 54%, Te 46%", "motion": "stretches Ba–Te"}]}, "structure": {"cell": {"a": 4.738, "b": 6.729, "c": 9.503}, "sites": [["Ba", "1a", 0, 0, 0], ["Ba", "1c", 0, 0, 0.5], ["Ba", "2t", 0.5, 0.5, 0.2625], ["Te", "1e", 0, 0.5, 0], ["Se", "1g", 0, 0.5, 0.5], ["Se", "2s", 0.5, 0, 0.253]], "relaxed_in": "r²SCAN+rVV10", "starting_structure": "a calculated one from the Open Quantum Materials Database"}, "ground_state": {"method": "r²SCAN+rVV10", "program": "dft", "energy_above_hull_meV_per_atom": 19, "magnetic_order": "none"}, "notes_on_the_results": {"notes": ["The Born charges, as means over directions and each element's atoms, are 2.54 for Ba, −2.41 for Te and −2.58 for Se."]}, "run_times": {"this_property": ["r²SCAN+rVV10 finite-difference Γ-point phonons with their ground state (8 atoms, 48 k-points): 35 s on 16 vCPUs (AMD EPYC).", "r²SCAN DFPT permittivity and Born charges with their ground state (8 atoms, 48 k-points, further k-points of its own for the field's response): 33 s on 16 vCPUs (AMD EPYC).", "Together these used 18 vCPU-minutes."]}}